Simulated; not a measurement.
{"formula": "Ba2Ni3O8", "space_group": "C2/m", "property": "Bader charges", "method": {"name": "r²SCAN+U (U = 2.4 eV on Ni), with Bader's analysis of the density", "program": "our DFT code", "known_error": "In our tests on over 100 crystals, our DFT code's and VASP's mean charges of an element differed by 0.01 e in the median, and by about 0.3 e at most, in perchlorates, where our DFT code's match a calculation with all the electrons."}, "notes": ["Sites are numbered by element in the order of the structure's list, and are given only where an element's atoms differ by 0.05 e or more.", "A Bader charge is not an oxidation state: in a salt it's usually smaller, and in an alloy it also counts how the atoms share the space.", "Our own script averages the atoms' charges, and gives any maximum of the density on a bond between two like atoms of a non-metal or metalloid to those atoms.", "The remaining notes are on the crystal's structure and ground state.", "In a compound of low-spin Fe, Co or Ni without moments, the gap in r²SCAN+U can be too wide as well as too narrow."], "structure": {"cell": {"a": 12.28, "b": 5.832, "c": 5.016, "beta": 108.85}, "sites": [["Ba", "4i", 0.2802, 0, 0.8191], ["Ni", "2a", 0, 0, 0], ["Ni", "4h", 0, 0.2501, 0.5], ["O", "4i", 0.0833, 0, 0.3925], ["O", "4i", 0.4099, 0, 0.5285], ["O", "8j", 0.0841, 0.2208, 0.8802]], "relaxed_in": "r²SCAN+U (U = 2.4 eV on Ni)", "starting_structure": "a guess, made by putting other elements into a known structure and scaling its cell"}, "values": {"mean_charges_e": {"Ba": 1.6, "Ni": 1.54, "O": -0.98}, "charges_of_unlike_sites_e": {"O1": -0.96, "O2": -0.94, "O3": -1.01}, "mean_basin_volumes_Å3": {"Ba": 24.5, "Ni": 7.0, "O": 12.5}}, "ground_state": {"method": "r²SCAN+U", "program": "our DFT code", "energy_above_hull_meV_per_atom": 184, "magnetic_order": "none"}, "run_times": {"this_property": ["Our DFT code, r²SCAN+U single point with Bader charges (13 atoms, 240 k-points): 35 s on 4 vCPUs (AMD EPYC)."]}}